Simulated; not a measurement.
{"formula": "Co2OF3", "space_group": "Cmcm", "property": "orbital make-up of the electronic states", "method": {"name": "r²SCAN+U (U = 2.3 eV on Co), with Löwdin's projections of the states", "program": "our DFT code", "known_error": "In our tests on eleven compounds of Cr to Ni, VASP's U, which acts on other orbitals than our DFT code's, gave the d states 1 to 9 points more of the valence edge, in one made the lowest empty state another band's, and moved the d states' centre up by up to 0.4 eV and the anion's p down by up to 0.6 in the five where those were compared, while another choice of orbitals often changes a share by 10 to 60% of itself."}, "notes": ["Our DFT code projects the states on free atoms' orbitals, made orthogonal by Löwdin's method, and our own script averages over energy, so counts and shares are approximate.", "A shell's centre is the mean energy of the middle 80% of its filled states, over all its element's atoms, and its marks are the means around their 10% and 90% points. Its count includes its share of the bonds, so a formally empty shell has one too.", "What a shell has below the lowest energy that is counted, as in the 2s bands of N, O and F, is left out, so its count can be short.", "Energies are from the valence-band top, and states are counted down to −12 eV. A shell may have gaps between its marks, so its centre is a mean and needn't be a level. Weight in a distant band can pull a mark far out, and the centre too.", "The U lowers the filled states of the shell that it acts on and raises the empty ones, so these figures depend on its size.", "The shares of the highest filled and the lowest empty state are means over any states that are degenerate with them. Those within 0.3 eV can differ, since a flatter band nearby can outweigh that state.", "The rest of the states lies in shells that aren't named, such as most elements' outer s, or in no orbital, as between the atoms. Most metals' empty p shells aren't projected on, so their neighbours' counts and shares take in part of that weight.", "The remaining notes are on the crystal's structure and ground state.", "In our tests on five chlorides and bromides, the gap in r²SCAN with a U was up to 1.5 eV too narrow. We have tested no fluoride, whose gap may be several eV too narrow.", "r²SCAN+U can choose the wrong magnetic order, or give one to a crystal that really has none."], "caution": "The crystal's structure or ground state is in some doubt; see the notes after the results.", "structure": {"cell": {"a": 6.737, "b": 6.333, "c": 12.459}, "sites": [["Co", "4a", 0, 0, 0], ["Co", "4c", 0, -0.0007, 0.25], ["Co", "8f", 0, 0.4639, 0.1247], ["O", "8f", 0, 0.1899, 0.1241], ["F", "8e", 0.3061, 0, 0], ["F", "8f", 0, 0.2229, 0.6265], ["F", "8g", 0.1936, 0.4915, 0.25]], "relaxed_in": "r²SCAN+U (U = 2.3 eV on Co)", "starting_structure": "a calculated one from the Materials Project"}, "values": {"filled_shells": {"Co 3d": {"electrons_per_atom": 7.0, "centre_eV": -3.47, "lower_mark_eV": -6.8, "upper_mark_eV": -0.6}, "O 2p": {"electrons_per_atom": 5.0, "centre_eV": -2.96, "lower_mark_eV": -6.1, "upper_mark_eV": -0.8}, "F 2p": {"electrons_per_atom": 5.7, "centre_eV": -4.54, "lower_mark_eV": -6.6, "upper_mark_eV": -2.5}}, "shares_within_0.3_eV_of_the_valence_band_top_percent": {"Co 3d": 73, "O 2p": 19, "F 2p": 7, "the rest": 1}, "shares_within_0.3_eV_of_the_conduction_band_bottom_percent": {"Co 3d": 80, "O 2p": 14, "F 2p": 4, "the rest": 3}, "shares_of_the_highest_filled_state_percent": {"Co 3d": 67, "O 2p": 26, "F 2p": 7}, "shares_of_the_lowest_empty_state_percent": {"Co 3d": 83, "O 2p": 10, "F 2p": 4, "the rest": 3}, "other_spins_edge_below_the_valence_band_top_eV": 0.12, "other_spins_edge_above_the_conduction_band_bottom_eV": 2.24, "top_and_bottom_have_opposite_spins": true}, "ground_state": {"method": "r²SCAN+U", "program": "our DFT code", "energy_above_hull_meV_per_atom": 62, "magnetic_order": "ferrimagnetic", "kind_of_order_is_decided_in_this_method": false}, "notes_on_the_results": {"notes": ["The remaining notes are on the crystal's structure and ground state.", "The electrons with a U may settle in several states, and this is the lowest that a search found in this cell."]}, "run_times": {"this_property": ["Our DFT code, r²SCAN+U single point with density of states (24 atoms, 108 k-points, 720-point k-mesh for the density of states, spin-polarised): 5.6 min on 16 vCPUs (Intel Xeon)."]}}